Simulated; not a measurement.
{"formula": "MgInAlTe4", "space_group": "I-4", "property": "large polarons", "method": {"name": "r²SCAN+rVV10, by Fröhlich's model and Feynman's solution of it, from the band masses, the Born charges and the vibrations at Γ, with the response to a field in r²SCAN", "program": "dft", "known_error": "In our tests on six simple semiconductors and halides, the electrons' coupling lay within 20% of the value that follows from measurements in five (listed by Devreese, arXiv:cond-mat/0004497) and was half of it in CuCl (whose measured phonon we took from memory), and holes, edges of d or f bands and compounds of Pb, Bi or Po weren't tested."}, "notes": ["Spin–orbit coupling is left out. Where an edge is made of the levels of In or Te, other than s levels, it can change that carrier's mass severalfold, and the other values change with the mass.", "Masses are in electron masses, at the polar phonons' energy from each band edge, and α is the Fröhlich coupling. The model leaves out short-range forces, which can trap a carrier whatever its α.", "Here k is in the reciprocal vectors of the cell that is given.", "The remaining notes are on the crystal's structure and ground state.", "The gap in r²SCAN+rVV10 is typically 20 to 30% too narrow, by our tests.", "With spin–orbit coupling a gap in r²SCAN+rVV10 is usually too narrow, so it needn't be nearer the real one than the gap without."], "values": {"electron_frohlich_coupling": 0.55, "electron_polaron_binding_meV": 15, "electron_polaron_mass_m_e": 0.47, "hole_frohlich_coupling": 0.746, "hole_polaron_binding_meV": 20, "hole_polaron_mass_m_e": 0.91, "mean_longitudinal_polar_phonon_meV": 27}, "structure": {"cell": {"a": 6.198, "c": 12.212}, "sites": [["Mg", "2a", 0, 0, 0], ["In", "2c", 0, 0.5, 0.25], ["Al", "2b", 0, 0, 0.5], ["Te", "8g", 0.2144, 0.2608, 0.6303]], "relaxed_in": "r²SCAN+rVV10", "starting_structure": "a calculated one, made by putting other elements into a structure from the Materials Project or the Crystallography Open Database and relaxing it with the learned potential PET-OMat"}, "ground_state": {"method": "r²SCAN+rVV10", "program": "dft", "energy_above_hull_meV_per_atom": 0, "magnetic_order": "none"}, "notes_on_the_results": {"notes": ["ε∞ is 7.07 and ε₀ is 9.54, and 1/ε∞ − 1/ε₀, as a mean over directions, is 0.0365. The longitudinal polar modes that screen most lie between 11 and 42 meV. One mean stands for them only roughly.", "Electrons, at the zone-boundary point k = (0, 0, 1): the conductivity mass is 0.43, and α uses ⟨√m⟩² = 0.43. Summed over the polar modes, α is 0.55, and with a mean phonon of 27 meV the length √(ħ/2mω) is 18.1 Å. The polaron is bound by 15.0 meV, and its mass is 0.47.", "Holes, at Γ: the conductivity mass is 0.79, and α uses ⟨√m⟩² = 0.79, over 3 bands. Summed over the polar modes, α is 0.75, and with a mean phonon of 27 meV the length √(ħ/2mω) is 13.3 Å. The polaron is bound by 20.5 meV, and its mass is 0.91. By direction and band, the masses run from about 0.14 to 2.5 or more, so one mass stands for them only roughly."]}, "run_times": {"this_property": ["r²SCAN+rVV10 finite-difference Γ-point phonons with their ground state (7 atoms, 75 k-points): 65 s on 16 vCPUs (Intel Xeon).", "r²SCAN DFPT permittivity and Born charges with their ground state (7 atoms, 75 k-points, 7×7×7 k-mesh for the density and further k-points of its own for the field's response): 62 s on 16 vCPUs (AMD EPYC).", "r²SCAN+rVV10 single point with band energies, 5 runs (7 atoms, 36 k-points): from 10 s (bands at 5 k-points) to 23 s (bands at 49 k-points) on 4 vCPUs (Intel Xeon), summing to 80 s.", "Together these used 39 vCPU-minutes."]}}